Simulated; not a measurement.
{"film": "amorphous In–Ga–Zn oxide (In:Ga:Zn = 1:3:2)", "defect": "an oxygen vacancy", "method": "Plane-wave PAW DFT in VASP 6.6.1, with the potentials In_d, Ga_d_GW, Zn, O and H, at 450 eV, in a periodic amorphous cell of about 72 metal atoms, made self-consistent at the one k-point (¼, ¼, ¼). Each run begins with a rough one in PBEsol, which in a charged cell gives a BRMIX warning, as it starts from neutral atoms. Every run is a single point at a structure that r²SCAN relaxed in our DFT code, in a cell that a learned potential had quenched. A defect's structure is a minimum from a search about one site. It needn't be the lowest there, nor its charge the stable one. The cell has one defect for about 100 O, and a uniform background cancels any charge. Its O are matched to the perfect film's by the least movement, which also names any vacant site, and a distance from the defect is from the nearest of that site and its H. The O K edge is the absorption of X-rays by one O's 1s electron, in the dipole approximation, as the mean of three polarisations. The cell is made self-consistent, without spin, with a whole 1s electron or half of one taken from that O and from the cell, in the meta-GGA r²SCAN or LAK. With that density held, the empty levels are found at four special k-points. A line's energy is its level, plus the cost in total energy of the whole hole in the same functional, plus one constant for each method, which puts crystalline ZnO's highest peak at 537.6 eV, the median of seven published spectra, which span 1.1 eV. Lines are Gaussians, 1 eV wide at half height, and there are no vibrations or excitations of a second electron. Everything is for 528 to 548 eV. The edge is where the cross-section first reaches 0.25 Mb, the mean energy is weighted by it, and a peak is a maximum that stands out by 3% of the highest. An initial-state shift is the depth of r²SCAN's 1s level with no hole, less the mean in the perfect cell. For that, the levels of the half of the atoms that lie furthest from the defect are aligned with the perfect cell's. The O is the hydroxyl's, or at a vacancy the one within 4 Å whose level the vacancy changes most, up or down. It's compared with the O at the same site of the perfect film. A film's spectrum would be the mean over all its O. In, Ga and Zn count as bonded to O within 2.65, 2.35 and 2.5 Å, and to H within 2.45, 2.2 and 2.25, and H to O within 1.3.", "film's_making": "The film is modelled by 8 cubic, periodic and stoichiometric cells of 168 atoms, with no surface and no hydrogen of their own. A learned potential cooled each from a melt, at 10 K/ps from 1,900 to 700 K, at no pressure. r²SCAN relaxed the cells to zero pressure, though a cube keeps a shear stress of about 1 GPa, and aged them: it put a vacancy (neutral, and +2) or a proton at each O, or a hydride beside each metal atom, relaxed, undid that and relaxed again, and kept any form that was over 0.04 eV lower with no O–O or metal–metal bond. A wider search can still find lower ones. A sputtered or ALD film isn't made so, and its structure may differ.", "known_errors": "At three sites in r²SCAN with a whole hole, a 3×3×3 mesh in place of the four k-points changed the cross-section by 1% on average, and moved the edge and peaks by at most 0.1 eV, though a faint peak can come or go. No larger cell was tried, and no second code has repeated a spectrum.", "lab_check": "Six measured peaks of crystalline β-Ga₂O₃, In₂O₃ and Mg(OH)₂ were compared with our nearest ones. On the scale that we had fixed beforehand, from the highest peaks of ZnO and MgO, r²SCAN's with a whole hole were 1.0 eV off on average, or 30% of the peaks' spacing, which misses our bar of 15%. That matched different peaks of MgO, so after seeing the spectra we set the scale here on ZnO alone. On it the miss is 0.5 eV (15%) with a whole hole in either functional, which is no fresh test. Half a hole does as well on the oxides, but gives no separate first peak in the hydroxide. The heights weren't checked, and we found no measured spectrum of a film like these or of a defect.", "series": "O K edges: oxygen vacancies in amorphous In–Ga–Zn oxide (In:Ga:Zn = 1:3:2)", "cell": {"name": "cell 2, site 112", "atoms_with_no_defect": "In12 Ga36 Zn24 O96", "side_Å": 12.81, "film's_density_g/cm³": 5.48}, "charge": "0", "metals_about_the_vacant_site_in_the_perfect_film": "Ga3", "atoms_within_4_Å_of_the_defect_or_described_below,_by_their_numbers_in_this_cell,_xyz_in_Å": "the vacant site: 0.00 0.00 0.00; Ga 47: -0.15 1.11 -0.83; Ga 46: 1.09 0.20 1.17; O 73: -1.73 0.90 -1.81; O 158: 2.71 -0.02 0.23; O 104: 1.12 -1.58 -2.00; O 150: 1.31 1.35 -2.15; O 95: -1.05 -1.31 2.32; O 108: 0.88 1.68 2.27; O 140: -0.33 3.04 -0.42; O 84: -2.70 1.29 0.85; Ga 45: -0.08 -2.88 -1.53; Zn 48: -2.66 -0.43 1.89; O 115: 1.75 -0.96 2.64; O 146: -1.71 -2.14 -1.90; Zn 68: 2.67 -1.81 -0.84; O 105: 0.29 -3.43 0.23; Ga 16: 0.30 3.19 1.37; Zn 53: -1.71 -0.60 -3.10; Ga 27: 1.70 -0.28 -3.20; Zn 49: 3.18 1.32 -1.26; Ga 24: -3.25 1.45 -0.90; In 8: -1.17 -3.34 1.73", "O": "atom 158", "is": "the most changed O within 4 Å", "neighbours_(and_how_many_O_each_metal_has)": "Ga at 1.89 Å (3 O), Zn at 1.98 Å (4 O), Zn at 2.06 Å (5 O), Zn at 2.08 Å (5 O)", "from_the_defect_Å": 2.72, "in_the_perfect_film": "Ga at 1.79 Å (4 O), Zn at 1.93 Å (5 O), Zn at 1.94 Å (4 O)", "moved_from_there_Å": 0.73, "initial-state_shift_in_r²SCAN_eV": -0.23, "of_which_the_change_from_the_perfect_film_eV": 0.41, "absorption_in_the_perfect_film": {"cross-section_in_Mb_at_every_0.5_eV_from_528_eV": {"r²SCAN, whole hole": "0.00 0.00 0.00 0.00 0.00 0.01 0.03 0.11 0.23 0.39 0.50 0.54 0.62 0.79 0.94 0.92 0.90 0.97 0.95 0.89 0.95 0.91 0.73 0.56 0.49 0.51 0.53 0.50 0.48 0.47 0.41 0.38 0.38 0.35 0.28 0.24 0.24 0.26 0.30 0.33 0.34", "r²SCAN, half a hole": "0.00 0.00 0.00 0.00 0.01 0.03 0.07 0.14 0.25 0.35 0.40 0.44 0.54 0.73 0.84 0.82 0.91 1.01 0.97 0.99 1.15 1.19 1.04 0.82 0.71 0.72 0.70 0.66 0.66 0.59 0.52 0.51 0.48 0.40 0.33 0.30 0.30 0.33 0.36 0.37 0.35", "LAK, whole hole": "0.00 0.00 0.00 0.00 0.00 0.01 0.04 0.12 0.25 0.40 0.51 0.55 0.65 0.82 0.93 0.90 0.91 0.95 0.88 0.85 0.93 0.87 0.68 0.52 0.47 0.49 0.51 0.48 0.45 0.44 0.40 0.37 0.37 0.33 0.27 0.24 0.24 0.26 0.29 0.32 0.34"}, "peaks_in_eV_(and_Mb)": {"r²SCAN, whole hole": "535.1 (0.95), 536.6 (0.98), 538.1 (0.96), 540.9 (0.53)", "r²SCAN, half a hole": "536.5 (1.01), 538.3 (1.19)", "LAK, whole hole": "535.1 (0.93), 536.4 (0.95), 538.1 (0.93), 541.0 (0.51)"}, "edge_eV": {"r²SCAN, whole hole": 532.06, "r²SCAN, half a hole": 532.01, "LAK, whole hole": 532.0}, "mean_energy_eV": {"r²SCAN, whole hole": 538.62, "r²SCAN, half a hole": 539.06, "LAK, whole hole": 538.55}}, "absorption_with_the_defect": {"cross-section_in_Mb_at_every_0.5_eV_from_528_eV": {"r²SCAN, whole hole": "0.00 0.00 0.00 0.00 0.00 0.01 0.05 0.17 0.31 0.43 0.57 0.68 0.74 0.80 0.79 0.70 0.76 0.87 0.78 0.71 0.82 0.93 0.94 0.86 0.72 0.63 0.61 0.55 0.47 0.45 0.46 0.46 0.43 0.37 0.33 0.30 0.29 0.31 0.33 0.32 0.30", "r²SCAN, half a hole": "0.00 0.00 0.00 0.00 0.01 0.05 0.12 0.22 0.33 0.44 0.53 0.62 0.74 0.90 0.83 0.70 0.80 0.85 0.78 0.74 0.83 1.08 1.23 1.12 0.94 0.88 0.81 0.68 0.62 0.63 0.63 0.61 0.53 0.44 0.39 0.37 0.36 0.38 0.38 0.36 0.35", "LAK, whole hole": "0.00 0.00 0.00 0.00 0.00 0.02 0.08 0.21 0.34 0.46 0.60 0.68 0.71 0.76 0.74 0.68 0.76 0.82 0.70 0.67 0.78 0.88 0.89 0.82 0.70 0.61 0.59 0.53 0.46 0.44 0.46 0.46 0.42 0.36 0.32 0.30 0.29 0.30 0.32 0.31 0.30"}, "peaks_in_eV_(and_Mb)": {"r²SCAN, whole hole": "534.7 (0.81), 536.5 (0.87), 538.8 (0.95)", "r²SCAN, half a hole": "534.6 (0.91), 536.4 (0.85), 539.0 (1.23)", "LAK, whole hole": "534.6 (0.77), 536.4 (0.82), 538.8 (0.89), 543.3 (0.47)"}, "edge_eV": {"r²SCAN, whole hole": 531.76, "r²SCAN, half a hole": 531.62, "LAK, whole hole": 531.64}, "mean_energy_eV": {"r²SCAN, whole hole": 538.77, "r²SCAN, half a hole": 539.07, "LAK, whole hole": 538.73}}, "change_from_the_perfect_film_eV": {"edge": {"r²SCAN, whole hole": -0.3, "r²SCAN, half a hole": -0.39, "LAK, whole hole": -0.36}, "mean energy": {"r²SCAN, whole hole": 0.14, "r²SCAN, half a hole": 0.01, "LAK, whole hole": 0.18}}, "run_times": ["r²SCAN ground state, with core levels and field gradients, in VASP, 2 runs (167 to 168 atoms): 660 to 725 s each on 16 vCPUs (AMD EPYC).", "r²SCAN single point with a core hole, and its absorption at that density, in VASP, 2 runs (167 to 168 atoms): 2,190 to 2,853 s each on 16 vCPUs (AMD EPYC, Intel Xeon).", "r²SCAN single point with half a core hole, and its absorption at that density, in VASP, 2 runs (167 to 168 atoms): 1,561 to 2,666 s each on 16 vCPUs (AMD EPYC, Intel Xeon).", "LAK single point with a core hole, and its absorption at that density, in VASP, 2 runs (167 to 168 atoms): 1,720 to 4,319 s each on 16 vCPUs (AMD EPYC, Intel Xeon).", "LAK ground state, with core levels and field gradients, in VASP, 2 runs (167 to 168 atoms): 594 to 1,111 s each on 16 vCPUs (AMD EPYC, Intel Xeon)."]}